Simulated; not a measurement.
{"fragment": "AlI2", "formula": "AlI2", "face": "CoAl(110)", "about": "Part of a network of reactions for the thermal atomic layer deposition of CoAl on itself. The slab was cut from the crystal at rev-vdW-DF2's lattice (a = 2.839 Å), and is 6.2 Å thick, with its lowest 50% of atoms held and Al and Co outermost. It's the face that NiAl and RhAl have lowest in rev-vdW-DF2, and its surface energy is 5% above that of CoAl's own lowest, (210), at the middle of the film's range of chemical potentials. In rev-vdW-DF2's tests of this slab with Cl, CO and an adatom, a finer k-mesh than the energies' moved an energy of adsorption by up to 0.02 eV (0.8%), a wider cell (where the site was the same) by 0.006 eV (0.3%), and more held layers by 0.04 eV (1.9%), where the percentages are of those energies' mean size. The clean slab has no moment in rev-vdW-DF2, but r²SCAN+rVV10 has a magnetic state that is 41 meV an atom lower, which isn't used.", "method": "Plane-wave PAW DFT. rev-vdW-DF2 made the structures and vibrations, from starts that learned potentials proposed, and r²SCAN+rVV10, optB88-vdW and RPBE are single points on those structures. optB88-vdW is close kin to rev-vdW-DF2, so their agreement shows little, and RPBE has no dispersion, so it binds large fragments too weakly. A star marks what is adsorbed. Each fragment is alone in its cell on a clean face, where a film that grows is crowded and rough. Energies are electronic, with no zero-point energy unless they say so. The slab is Al32Co32, with its lowest 32 atoms held, in a cell of 0.91 nm² by 22.5 Å, with a dipole correction. Its k-mesh is 2×2 shifted for structures and 3×3 shifted for energies, which are extrapolated from a Gaussian smearing of 0.2 eV. Each energy had a search for lower electronic states. rev-vdW-DF2's also tested for a magnet, and the other methods have spin only where it found one. Free molecules and solids were relaxed in rev-vdW-DF2 too, in cells and meshes of their own, and each method has one cutoff for them and the slab. Atoms count as bonded within 1.22 times the sum of their covalent radii plus 0.1 Å, and hollows of different stacking aren't told apart. Wavenumbers are with the slab held still, so by the reduced mass the stretch of a bond to one of its atoms is too low, by up to about half where that atom is much the lighter.", "search": "The learned potential PET-MAD relaxed 112 starts, which were made by docking it at random sites. It then tried 64 changes to the lowest. Another learned potential relaxed 144 more starts. DFT relaxed 8 of the proposed structures.", "known_errors": ["Against 9 binding energies of H, O and small molecules on Ru, Rh and Ir, derived from measurements, the mean absolute error was 0.33 eV (29% of the mean size) in rev-vdW-DF2, 0.49 (43%) in r²SCAN+rVV10, 0.33 (29%) in optB88-vdW and 0.29 (25%) in RPBE. In rev-vdW-DF2, all of them were too strong. RPBE's error is mostly that of NH₃ and two alkanes, which it binds too weakly or not at all. In rev-vdW-DF2, 7 differences between them of over 0.2 eV (0.61 on average) were 25% off, and 100% had the right sign. So rev-vdW-DF2 missed our pass mark (0.2 eV and 25%, with differences under 50% off and 85% right in sign). Trends between faces are barely tested. No measured case had a halogen, a precursor or a large ligand, or was on Mo or a compound.", "In all 26 whole reactions that were checked against tabulated enthalpies (of metal halides, carbonyls and RuO₄), all four methods put the way from the gaseous precursor to the film too far uphill, by a mean 1.6 to 1.9 eV a molecule (47% to 57% of the mean size). Their spread doesn't show this error, and how it's shared among the steps is unknown.", "A random 75 early fragments were searched again, about three times as hard and from another seed. In rev-vdW-DF2 that found a state over 0.1 eV lower (3% of a mean formation energy) in 6 of them, by at most 0.8 eV. The larger ones among them had had about 50 to 65 starts on PET-MAD, where later ones have 112."], "first_starts_that_became_something_else_on_PET-MAD": {"AlI* + I*": 87, "Al* + 2 I*": 5}, "formation_energy_eV": {"reaction": "Al(solid) + 2 HI(g) → AlI2* + H2(g)", "rev-vdW-DF2": -4.6, "r²SCAN+rVV10": -4.96, "optB88-vdW": -4.67, "RPBE": -3.71, "range": "1.25 eV, 28% of their mean size (0.36 eV without RPBE)", "signs": "agree"}, "in_rev-vdW-DF2": {"bonded": "Al to 2 Al and 2 Co; I to 2 Al and 2 Co", "bonds_to_the_slab_Å": {"Al1–Co(s)": [2.23, 2.52], "Al1–Al(s)": [2.81, 2.81], "I3–Co(s)": [2.56, 2.66], "I3–Al(s)": [3.04, 3.04]}, "own_bonds_Å": {"Al1–I2": 2.49}, "bader_charge_e": 0.4, "bader_charges_e": {"Al1": 1.44, "I2": -0.69, "I3": -0.34}, "work_function_eV": {"clean": 5.0, "with_it": 4.96}, "d_band_centre_of_the_bonded_atoms_when_clean_eV": -0.72, "largest_move_of_a_slab_atom_Å": 0.22, "wavenumbers_cm-1": "17 31 34 78 97 122 160 167 448", "poses_and_their_eV_above_it_on_the_structures_mesh": [["Al to 2 Al and 2 Co; I to 2 Al and 2 Co", 0.0], ["Al to 2 Al and 1 Co; I to 1 Co", 0.52], ["Al to 2 Al and 2 Co; I to 2 Al and 2 Co (×2)", 0.67], ["Al to 4 Al and 1 Co; I to 1 Co (×2)", 0.71]], "structure_Å": "Al1 0.00 0.00 1.79; I2 0.05 0.06 4.28; I3 -1.96 -2.77 2.13; Al(s) 1.48 -1.50 -0.07; Al(s) -1.91 0.89 -0.07; Co(s) -1.03 -1.46 0.01; Co(s) 0.61 0.86 -0.18; Al(s) -3.56 -1.41 -0.06; Al(s) -0.14 -3.83 -0.06; Co(s) -2.65 -3.74 -0.14"}, "doubts": ["Some of these results are doubtful; see the notes after them."], "notes_on_the_results": {"doubts": ["It is 0.52 eV higher in rev-vdW-DF2 in the lowest pose found with no bond past the usual limit.", "In DFT 2 of its 8 starts didn't stay whole, and the lowest of those became AlI* + I*, so this minimum may be a high and short-lived one, whose energy is no guide to how strongly the face binds it."]}, "run_times": ["a search for a fragment's poses with the learned potential PET-MAD (67 atoms): 388 s on 16 vCPUs (AMD EPYC).", "relaxations with a learned potential, and not DFT (67 atoms): 12 s on one shared H100.", "rev-vdW-DF2 relaxation of a slab, 9 runs (64 to 67 atoms): 17 to 135 s each on 16 vCPUs (AMD EPYC, Intel Xeon).", "rev-vdW-DF2 single point on a slab, with a search for lower electronic states, 3 runs (64 to 67 atoms): 11 to 670 s each on 16 vCPUs (AMD EPYC, Intel Xeon).", "r²SCAN+rVV10 single point on a slab, with a search for lower electronic states, 2 runs (64 to 67 atoms): 62 to 88 s each on 16 vCPUs (AMD EPYC).", "optB88-vdW single point on a slab, with a search for lower electronic states, 2 runs (64 to 67 atoms): 23 to 41 s each on 16 vCPUs (AMD EPYC).", "RPBE single point on a slab, with a search for lower electronic states, 2 runs (64 to 67 atoms): 15 to 30 s each on 16 vCPUs (AMD EPYC).", "rev-vdW-DF2 force constants of an adsorbate by finite differences in the DFT code (67 atoms): 331 s on 16 vCPUs (AMD EPYC)."]}